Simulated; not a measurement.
{"formula": "C14H18N4O2", "space_group": "P-1", "property": "spin–orbit splittings at the band edges", "method": {"name": "r²SCAN with spin–orbit coupling", "program": "dft", "known_error": "In our tests on 11 semiconductors with no atom heavier than tellurium, r²SCAN's split-off energies were typically 5% under the measured ones (in Carrier and Wei, arXiv:cond-mat/0403409), while its gaps are usually too narrow, and its spin splittings have had only one test against measurement (Sakano et al., arXiv:1205.3005)."}, "notes": ["The bands, and so the gap, were made self-consistent with spin–orbit coupling, with no atom moved.", "The crystal has an inversion, which with time reversal keeps every level twofold, so no band's spins are split.", "Coordinates of k are in the reciprocal axes of the conventional cell."], "caution": "The crystal's structure or ground state is in some doubt; see the notes after the results.", "values": {"r²SCAN_gap_without_the_coupling_eV": 1.73, "r²SCAN_gap_with_the_coupling_eV": 1.74, "valence_top_at": "near k = (−0.5, 0.5, 0.17)", "conduction_bottom_at": "near k = (0.19, 0.19, −0.4)", "valence_spin_splitting_meV": 0, "valence_spin_splitting_coefficient_α_eV_Å": 0, "conduction_spin_splitting_meV": 0, "conduction_spin_splitting_coefficient_α_eV_Å": 0}, "structure": {"cell": {"a": 6.123, "b": 9.952, "c": 11.974, "alpha": 107.28, "beta": 102.05, "gamma": 100.8}, "sites": [["C", "2i", 0.0585, 0.4347, 0.3269], ["C", "2i", 0.0221, 0.1055, 0.8642], ["C", "2i", 0.0275, 0.7019, 0.669], ["C", "2i", 0.0744, 0.4661, 0.65], ["C", "2i", 0.1433, 0.7216, 0.2044], ["C", "2i", 0.1592, 0.7659, 0.3395], ["C", "2i", 0.1541, 0.3598, 0.9876], ["C", "2i", 0.2271, 0.2805, 0.617], ["C", "2i", 0.2411, 0.7358, 0.6439], ["C", "2i", 0.2449, 0.0774, 0.9248], ["C", "2i", 0.2915, 0.5021, 0.6269], ["C", "2i", 0.3553, 0.1883, 0.0537], ["C", "2i", 0.3842, 0.3425, 0.0505], ["C", "2i", 0.3778, 0.6393, 0.6232], ["H", "2i", 0.0498, 0.9699, 0.2297], ["H", "2i", 0.0683, 0.2166, 0.3166], ["H", "2i", 0.0305, 0.3471, 0.0422], ["H", "2i", 0.1093, 0.9143, 0.0871], ["H", "2i", 0.1349, 0.6055, 0.1698], ["H", "2i", 0.1584, 0.8797, 0.3777], ["H", "2i", 0.2254, 0.4656, 0.3111], ["H", "2i", 0.1758, 0.469, 0.9824], ["H", "2i", 0.2071, 0.9658, 0.9256], ["H", "2i", 0.2397, 0.1708, 0.6074], ["H", "2i", 0.3046, 0.7814, 0.194], ["H", "2i", 0.2437, 0.1715, 0.1119], ["H", "2i", 0.3185, 0.7509, 0.3891], ["H", "2i", 0.3662, 0.0853, 0.8699], ["H", "2i", 0.4528, 0.4246, 0.1422], ["H", "2i", 0.4643, 0.3314, 0.4012], ["H", "2i", 0.5076, 0.363, -0.0009], ["H", "2i", 0.522, 0.1731, 0.0943], ["O", "2i", 0.1809, 0.9507, 0.6255], ["O", "2i", 0.4759, 0.0813, 0.3643], ["N", "2i", 0.0369, 0.3228, 0.641], ["N", "2i", 0.0624, 0.2546, 0.864], ["N", "2i", 0.3211, 0.8775, 0.635], ["N", "2i", 0.3829, 0.3832, 0.6071]], "relaxed_in": "r²SCAN+rVV10", "starting_structure": "a measured one from the Crystallography Open Database"}, "ground_state": {"method": "r²SCAN+rVV10", "program": "dft", "energy_above_hull_meV_per_atom": 245, "magnetic_order": "none"}, "notes_on_the_results": {"notes": ["Without the coupling, neither edge is a threefold level that lies clear of the other bands, so no split-off energy is given.", "The remaining notes are on the crystal's structure and ground state.", "Its volume ends 8% smaller than in the measured structure from which it began. The calculation leaves out thermal and zero-point expansion.", "In our tests on crystals of molecules, so narrow a gap in r²SCAN+rVV10 was typically 25 to 40% narrower than HSE06's, which may itself be too narrow."]}, "run_times": {"this_property": ["r²SCAN single point, 2 runs (76 atoms): 10 s (16 k-points) and 29 s (72 k-points) on 16 vCPUs (Intel Xeon).", "r²SCAN single point with band energies, 3 runs (76 atoms, 16 k-points): from 21 s (bands at 45 k-points) to 30 s (bands at 80 k-points) on 16 vCPUs (AMD EPYC), summing to 74 s.", "r²SCAN+SOC single point with band energies (76 atoms, 16 k-points, with a search for the band edges over many further k-points): 25 s on 16 vCPUs (AMD EPYC).", "Together these used 37 vCPU-minutes."]}}